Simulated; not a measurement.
{"molecule": "ReI", "what": "How rhenium monoiodide ionises, takes up an electron and breaks into ions, in the gas", "formula": "IRe", "about": "Each species is calculated as one molecule in vacuum, in its lowest form found. Molecules are chosen to fill series, and some have never been made.", "series": ["The ions of MI, in the gas", "The ions of ReX, in the gas", "The ions of ReIₙ, in the gas", "Ions by the loss of I from MI, in the gas", "Ions by the loss of X from ReX, in the gas", "Ions by the loss of I from ReIₙ, in the gas"], "method": {"program": "PySCF 2.15.1, with density fitting. Our own code converges most of its orbitals, by direct minimisation, moves the atoms, and does some of its sums in a faster order.", "structures": "Relaxed in ωB97X-D3(BJ) and def2-TZVP (def2-SVP on C and H past 12 atoms), with core potentials beyond Kr, and with diffuse s and p functions for an anion. Differences of its forces gave the harmonic vibrations. Hirshfeld's charges and spins rest on spherical, spin-restricted Hartree–Fock atoms in their ground configurations, with fractional fillings.", "search": "A neutral's shapes, conformers and spins were searched with the learned potential OrbMol-v2, and then with DFT. Each ion was relaxed in its likely spins, first in def2-SVP, from the neutral's structure, from forms that the potential proposed and, with up to 8 atoms, from stretched and bent ones. It's the lowest form that any start reached, even if its bonds changed. Other isomers weren't searched for, and may lie lower.", "energies": "Differences of single points on those structures, with all electrons and scalar relativity (X2C), in x2c-TZVPPall with diffuse s, p and d functions (on H, x2c-TZVPall with a diffuse s). Each electronic state is the lowest found in ωB97X-D3(BJ), and the other methods start from it. Open shells are unrestricted, and so is a singlet where that was found to lower it. The main method is ωB97M-V, whose VV10 term is added after convergence, and B2GP-PLYP is a double hybrid. Each species has the spin that is lowest in ωB97M-V, unless all three other functionals put another lower. PBE0, and r²SCAN more so, tend to spread a hole or an extra electron too widely, which makes such ions too stable. An anion counts only if it holds its electron, in ωB97M-V and at its own structure, since the energy of one that doesn't depends on the basis.", "CCSD(T)": "On BHandHLYP's determinant of the same state, in x2c-QZVPPall with diffuse s to f functions (on H, x2c-TZVPPall with diffuse s and p). The empty orbitals are cut to the natural ones with fillings over about 10⁻⁴, and MP2 adds the rest. The valence is correlated, with the outer core of groups 1 to 12 and the filled d shell of groups 13 and 14. It isn't extrapolated to a complete basis.", "shared_terms": "Every method's value includes the same spin–orbit shift, from two-component X2C with Boettger's screening, in a split-valence basis, with 30% exact and 70% non-collinear Slater exchange, whose spin part is scaled where a transition metal's spin would otherwise change. In tests that scaling itself lowered a state by up to 0.14 eV (2% of an ionisation energy), and which states had it isn't recorded. The shift can also miss much of a degenerate level's lowering, which matters most in small radicals of heavy metals. Adiabatic values and thresholds are for 0 K, with the same unscaled zero-point energies. Vertical ones have none. An affinity is positive where the anion lies below the neutral.", "neutrals_whose_search_was_refined_in_PBE0-D3(BJ)_in_dft": ["ReI"]}, "checks_against_measurements": ["On 24 measured vertical ionisation energies of transition metals' compounds (d⁰ and d¹⁰ halides and oxides, metallocenes and two carbonyls), ωB97M-V is off by a mean of 0.22 eV (2.3%), which passes the limit of 5% that was set beforehand, as do its trends. It had no case like this one, so this counts as unchecked.", "On 23 measured adiabatic ionisation energies of transition metals' compounds (small oxides, carbonyls, Cp compounds and three monofluorides), ωB97M-V is off by a mean of 0.22 eV (2.9%), which passes the limit of 5% that was set beforehand, as do its trends. It had no case like this one, so this counts as unchecked.", "On 36 measured adiabatic electron affinities of transition metals' compounds (mostly oxides and carbonyls, with only two halides), ωB97M-V is off by a mean of 0.20 eV (9.8%), which passes the limit of 12% that was set beforehand, as do its trends. It had no case like this one, so this counts as unchecked.", "On 14 measured vertical detachment energies (two thirds of them of metal halides' closed-shell anions), ωB97M-V is off by a mean of 0.13 eV (2.7%), but that is too few to judge. It gave no value for 1 more. Its mean signed error is -2.0%, and its largest is 0.22 eV. Its differences between related molecules are 17% off, and 5 of the 5 that are clearly not zero have the right sign. The other methods' mean errors are PBE0-D3(BJ) 11.1% on 14, r²SCAN-D4 15.0% on 14, B2GP-PLYP-D3(BJ) 5.4% on 14, CCSD(T) 1.2% on 14.", "On 16 measured thresholds of dissociative ionisation (of halomethanes, three hydrides and three carbonyls), ωB97M-V is off by a mean of 0.25 eV (2.1%), which passes the limit of 3% that was set beforehand, as do its trends. It had no case like this one, so this counts as unchecked.", "Vertical affinities and the other thresholds have no check of their own."], "check_of_the_search": "120 of these molecules, of up to 25 atoms, were drawn at random and calculated again from other starts, with twice the search. Of 63 main-group ones, 59 kept their ionisation energies and adiabatic affinity within 0.05 eV (about 0.5% of an ionisation energy), and in 1 a value changed by over 0.2 eV or only one search found the ion. Of 57 with a transition metal, 54 kept their ionisation energies and adiabatic affinity within 0.05 eV (about 0.5% of an ionisation energy), and in none a value changed by over 0.2 eV or only one search found the ion.", "check_in_a_second_code": "Psi4 1.11 repeated ωB97M-V's single points for 56 small molecules drawn at random, from its own first guess and with no search for the electronic state. Of 99 adiabatic ionisation energies and affinities, 88 agree within 0.02 eV (about 0.2% of an ionisation energy, or 1% of an affinity), and 9 differ by over 0.1 eV. In 8 of those Psi4's total energies are the higher, as they would be if it stopped in a higher state. The median difference is 0.3 meV. ", "doubts": ["ωB97X-D3(BJ)'s bonds from iodine to heavy atoms are often 1 to 2% shorter than PBE0-D3(BJ)'s, and probably too short and stiff. We estimate that this lowers every method's vertical affinity and detachment energy by about 0.05 eV for each iodine, and by up to 0.3 eV (10 to 17%) in SnI4.", "Some of these results are doubtful; see the notes after them."], "ionisation": {"vertical_ionisation_energy": {"eV": {"ωB97M-V": 7.62, "PBE0-D3(BJ)": 7.57, "r²SCAN-D4": 7.6, "B2GP-PLYP-D3(BJ)": 7.51, "CCSD(T)": 7.61}, "agreement": "They agree on its sign, and span 0.11 eV (1% of ωB97M-V's).", "of_which_eV": {"spin–orbit": -0.05}}, "adiabatic_ionisation_energy": {"eV": {"ωB97M-V": 7.49, "PBE0-D3(BJ)": 7.43, "r²SCAN-D4": 7.45, "B2GP-PLYP-D3(BJ)": 7.37, "CCSD(T)": 7.52}, "agreement": "They agree on its sign, and span 0.15 eV (2% of ωB97M-V's).", "of_which_eV": {"zero-point": 0.0, "spin–orbit": -0.04}}, "the_ion's_relaxation_from_the_neutral's_structure_in_ωB97M-V_eV": -0.14, "the_orbital_that_is_emptied_in_ωB97M-V": {"percent_on": {"Re 6s": 37, "I 5p": 36, "Re 5d": 14, "beyond the free atoms' filled and partly filled shells": 11}, "rms_radius_Å": 2.2, "without_that_electron_it_is_a": "sextet"}}, "attachment": {"vertical_electron_affinity": {"eV": {"ωB97M-V": 2.04, "PBE0-D3(BJ)": 1.69, "r²SCAN-D4": 1.6, "B2GP-PLYP-D3(BJ)": 1.92, "CCSD(T)": 1.89}, "agreement": "They agree on its sign, and span 0.44 eV (22% of ωB97M-V's).", "of_which_eV": {"spin–orbit": 0.01}}, "adiabatic_electron_affinity": {"eV": {"ωB97M-V": 2.12, "PBE0-D3(BJ)": 1.75, "r²SCAN-D4": 1.66, "B2GP-PLYP-D3(BJ)": 1.99, "CCSD(T)": 1.97}, "agreement": "They agree on its sign, and span 0.46 eV (22% of ωB97M-V's).", "of_which_eV": {"zero-point": 0.0, "spin–orbit": 0.01}}, "anion's_vertical_detachment_energy": {"eV": {"ωB97M-V": 2.13, "PBE0-D3(BJ)": 1.76, "r²SCAN-D4": 1.68, "B2GP-PLYP-D3(BJ)": 1.99, "CCSD(T)": 1.97}, "agreement": "They agree on its sign, and span 0.45 eV (21% of ωB97M-V's).", "of_which_eV": {"spin–orbit": 0.01}}, "the_ion's_relaxation_from_the_neutral's_structure_in_ωB97M-V_eV": -0.08, "the_extra_electron's_orbital_in_the_relaxed_anion_in_ωB97M-V": {"percent_on": {"Re 6s": 74, "Re 5d": 17, "I 5p": 5, "beyond the free atoms' filled and partly filled shells": 4}, "rms_radius_Å": 2.1, "without_that_electron_it_is_a": "septet"}}, "breaking": {"a_threshold_is": "The least energy that an electron has to bring, for two parts at rest in their lowest forms. An ion can appear later than that, since no barrier or rate of breaking is calculated, and attachment happens only at the molecule's resonances, which aren't calculated either. A negative threshold means that the step gives out energy. To break a bond into neutrals or an ion pair, an electron usually has to excite the molecule first, which can take several eV more than the energy given. Only the breaks that are listed were calculated, and another, such as one within a ligand or the loss of H2 or HX, may need less.", "breaks": [{"parts": [{"species": "Re", "name": "rhenium atom", "spins": {"Re": "sextet", "Re⁺": "septet"}, "in_ωB97M-V_eV": {"adiabatic ionisation energy": 7.96}, "notes": ["No form of Re⁻ was found that holds its electron and lies less than 1 eV above Re, in ωB97X-D3(BJ) and without zero-point energy."]}, {"species": "I", "name": "iodine atom", "spins": {"I": "doublet", "I⁺": "triplet", "I⁻": "singlet"}, "in_ωB97M-V_eV": {"adiabatic ionisation energy": 10.32, "adiabatic electron affinity": 2.92}}], "thresholds": [{"bond dissociation energy at 0 K": "ReI → Re + I", "eV": {"ωB97M-V": 1.7, "PBE0-D3(BJ)": 2.31, "r²SCAN-D4": 2.53, "B2GP-PLYP-D3(BJ)": 1.96, "CCSD(T)": 1.89}, "agreement": "They agree on its sign, and span 0.83 eV (49% of ωB97M-V's).", "of_which_eV": {"zero-point": -0.01, "spin–orbit": -0.26}}, {"dissociative ionisation": "e⁻ + ReI → Re⁺ + I + 2 e⁻", "eV": {"ωB97M-V": 9.66, "PBE0-D3(BJ)": 9.81, "r²SCAN-D4": 9.89, "B2GP-PLYP-D3(BJ)": 9.8, "CCSD(T)": 9.6}, "agreement": "They agree on its sign, and span 0.29 eV (3% of ωB97M-V's).", "of_which_eV": {"zero-point": -0.01, "spin–orbit": -0.23}, "dissociation_energy_of_ReI⁺_into_these_in_ωB97M-V_eV": 2.17}, {"dissociative ionisation": "e⁻ + ReI → Re + I⁺ + 2 e⁻", "eV": {"ωB97M-V": 12.02, "PBE0-D3(BJ)": 12.67, "r²SCAN-D4": 12.92, "B2GP-PLYP-D3(BJ)": 12.23, "CCSD(T)": 12.15}, "agreement": "They agree on its sign, and span 0.90 eV (7% of ωB97M-V's).", "of_which_eV": {"zero-point": -0.01, "spin–orbit": -0.47}, "dissociation_energy_of_ReI⁺_into_these_in_ωB97M-V_eV": 4.53}, {"dissociative attachment": "e⁻ + ReI → Re + I⁻", "eV": {"ωB97M-V": -1.23, "PBE0-D3(BJ)": -0.66, "r²SCAN-D4": -0.47, "B2GP-PLYP-D3(BJ)": -0.95, "CCSD(T)": -1.05}, "agreement": "They agree on its sign, and span 0.76 eV (62% of ωB97M-V's).", "of_which_eV": {"zero-point": -0.01, "spin–orbit": 0.05}, "dissociation_energy_of_ReI⁻_into_these_in_ωB97M-V_eV": 0.9}, {"ion pair": "e⁻ + ReI → Re⁺ + I⁻ + e⁻", "eV": {"ωB97M-V": 6.74, "PBE0-D3(BJ)": 6.84, "r²SCAN-D4": 6.88, "B2GP-PLYP-D3(BJ)": 6.89, "CCSD(T)": 6.66}, "agreement": "They agree on its sign, and span 0.23 eV (3% of ωB97M-V's).", "of_which_eV": {"zero-point": -0.01, "spin–orbit": 0.07}}]}], "notes": ["In ωB97M-V the lowest dissociative ionisation here is e⁻ + ReI → Re⁺ + I + 2 e⁻, at 9.66 eV. It's the lowest in the other methods too."]}, "structures": [{"species": "ReI", "spin": "septet", "⟨S²⟩_in_ωB97M-V": 12.0, "spins_relaxed": ["quintet", "septet"], "electronic_energies_of_other_low_spins_over_this_one_eV": {"quintet": {"ωB97M-V": 0.01, "PBE0-D3(BJ)": 0.36, "r²SCAN-D4": 0.49, "B2GP-PLYP-D3(BJ)": 0.12}}, "in_ωB97X-D3(BJ)": {"parts": [{"part": "Re", "count": 1, "Hirshfeld_charge_e": 0.25, "Hirshfeld_spin": 5.65}, {"part": "I", "count": 1, "distances_Å": {"Re–I": 2.65}, "Hirshfeld_charge_e": -0.25, "Hirshfeld_spin": 0.35}], "zero_point_energy_eV": 0.012, "harmonic_wavenumbers_cm⁻¹": "190", "atoms_Å": "Re 0.000 0.000 0.000; I -1.616 -2.080 -0.296"}}, {"species": "ReI⁺", "spin": "sextet", "⟨S²⟩_in_ωB97M-V": 8.77, "spins_relaxed": ["doublet", "quartet", "sextet", "octet"], "starts_relaxed": {"by DFT": 7}, "in_ωB97X-D3(BJ)": {"parts": [{"part": "Re", "count": 1, "Hirshfeld_charge_e": 0.81, "Hirshfeld_spin": 4.68}, {"part": "I", "count": 1, "distances_Å": {"Re–I": 2.474}, "Hirshfeld_charge_e": 0.2, "Hirshfeld_spin": 0.32}], "zero_point_energy_eV": 0.016, "harmonic_wavenumbers_cm⁻¹": "256", "atoms_Å": "Re 0.000 0.000 0.000; I -1.540 -1.914 -0.288"}}, {"species": "ReI⁻", "spin": "sextet", "⟨S²⟩_in_ωB97M-V": 8.78, "spins_relaxed": ["doublet", "quartet", "sextet", "octet"], "starts_relaxed": {"by DFT": 7}, "in_ωB97X-D3(BJ)": {"parts": [{"part": "Re", "count": 1, "Hirshfeld_charge_e": -0.5, "Hirshfeld_spin": 4.8}, {"part": "I", "count": 1, "distances_Å": {"Re–I": 2.759}, "Hirshfeld_charge_e": -0.5, "Hirshfeld_spin": 0.2}], "zero_point_energy_eV": 0.008, "harmonic_wavenumbers_cm⁻¹": "128", "atoms_Å": "Re 0.000 0.000 0.000; I -1.742 -2.127 -0.234"}}], "notes_on_the_results": {"doubts": ["The spin–orbit shift, which is only rough for a transition metal's ions, is 0.47 eV for e⁻ + ReI → Re + I⁺ + 2 e⁻ (and over 0.1 eV for 2 more thresholds).", "The quintet of ReI lies too close to its septet to be sure of its spin."]}, "run_times": ["ωB97X-D3(BJ) relaxations of a neutral species, with its vibrations, and its single points in four functionals and with spin–orbit coupling, and its ions at that structure, its Hartree–Fock orbitals and its dipole in small fields, in PySCF, 3 runs (1 to 2 atoms): 43 to 491 s each on 4 vCPUs (AMD EPYC).", "CCSD(T) in a quadruple-zeta basis, in PySCF, 3 runs (2 atoms): 121 to 306 s each on 8 vCPUs (AMD EPYC).", "ωB97X-D3(BJ) relaxations of a cation, with its vibrations, and its single points in four functionals and with spin–orbit coupling, in PySCF, 3 runs (1 to 2 atoms): 45 to 242 s each on 4 vCPUs (AMD EPYC).", "ωB97X-D3(BJ) relaxations of an anion, with its vibrations, and its single points in four functionals and with spin–orbit coupling, in PySCF, 2 runs (1 to 2 atoms): 39 to 348 s each on 4 vCPUs (AMD EPYC).", "CCSD(T) in a quadruple-zeta basis, in PySCF, 5 runs (1 atoms): 11 to 49 s each on 4 vCPUs (AMD EPYC).", "ωB97X-D3(BJ) relaxations of an anion, in PySCF (1 atoms): 19 s on 4 vCPUs (AMD EPYC)."]}